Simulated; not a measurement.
{"formula": "Ta2Mn3Ir", "space_group": "R-3m", "property": "relaxed structure and formation energy", "method": {"name": "r²SCAN", "program": "our DFT code", "known_error": "On magnetic metals in our tests, it missed measured formation enthalpies by 0.08 eV per atom and volumes by 2% on average. Its competing phases and elements may have used any of our builds. Put on one zero, their energies agreed within 0.13 meV per atom in nine of ten, but about one magnetic run in fifty ended in another state."}, "notes": ["A learned potential took the relaxation's first steps, and DFT finished it. No distortion of lower symmetry was looked for, except any that an order of spins or orbitals brings, so the crystal may be unstable against one.", "The values with spin–orbit coupling rest on a further run, with no atom moved and the spins started along c. All the others leave it out. In our tests on six compounds, our DFT code and VASP differed by 0.01 eV per atom on average in the coupling's effect on the formation energy.", "The hull is built from a list of measured and predicted phases of these elements, in the same method. Most of those were relaxed by a learned potential and then loosely by DFT, which in a few left the potential's cell as it was.", "In our tests the cohesive energies of 22 transition metals missed by 0.4 eV per atom on average, and a compound carries its elements' errors in proportion.", "The states at the Fermi level are averaged over about 0.1 eV.", "The formation energy is relative to bcc Ta, antiferromagnetic δ-Mn (lower in r²SCAN than its usual form) and fcc Ir.", "Our list of phases has no other structure of this formula, so none was compared.", "A non-collinear magnetic order, of which none was calculated, may be lower.", "r²SCAN can give a metal moments that are too large, or that the real one lacks, and can choose the wrong order."], "caution": "Some of these results are doubtful; see the notes after them.", "structure": {"cell": {"a": 4.953, "c": 12.506}, "sites": [["Ta", "6c", 0, 0, 0.3764], ["Mn", "9d", 0.5, 0, 0.5], ["Ir", "3a", 0, 0, 0]], "relaxed_in": "r²SCAN", "before_relaxation": {"source": "a calculated one, made by putting other elements into a structure from the Materials Project or the Crystallography Open Database and relaxing it with the learned potential PET-OMat", "space_group": "R-3m", "cell": {"a": 4.751, "c": 12.815}, "sites": [["Ta", "6c", 0, 0, 0.3811], ["Mn", "9d", 0.5, 0, 0.5], ["Ir", "3a", 0, 0, 0]]}}, "values": {"formation_energy_eV_per_atom": -0.297, "energy_above_hull_meV_per_atom": 28, "cohesive_energy_eV_per_atom": 5.75, "band_gap_eV": 0.0, "states_at_fermi_level_per_eV_per_atom": 0.83, "unenhanced_sommerfeld_coefficient_mJ_per_K2_per_mol_of_atoms": 1.96, "density_g_per_cm3": 13.48, "volume_Å3_per_atom": 14.76, "magnetic_order": "antiferromagnetic", "kind_of_order_is_decided_in_this_method": true, "net_moment_μB_per_formula_unit": 0.0, "formation_energy_with_spin_orbit_eV_per_atom": -0.312, "band_gap_with_spin_orbit_eV": 0.0, "states_at_fermi_level_with_spin_orbit_per_eV_per_atom": 0.84, "dimensions_of_bonding": 3, "is_polar": false, "nearest_neighbours_Å": {"Mn–Mn": 2.48, "Mn–Ir": 2.53, "Ta–Ir": 2.91}, "neighbours": {"Ta": "3 Ir at 2.91 Å, 9 Mn (6 at 2.92 and 3 at 2.99 Å) and 4 Ta (3 at 3.06 and 1 at 3.09 Å)", "Mn": "4 Mn at 2.48 Å, 2 Ir at 2.53 Å and 6 Ta (4 at 2.92 and 2 at 2.99 Å) [icosahedron]", "Ir": "6 Mn at 2.53 Å and 6 Ta at 2.91 Å [icosahedron]"}, "lowest_mixture_of_other_formulas": [{"formula": "Mn3Ir", "space_group": "Pm-3m", "share_of_atoms": 0.444, "formation_energy_eV_per_atom": -0.363, "structure_is_by_analogy": true}, {"formula": "TaMn", "space_group": "Pm-3m", "share_of_atoms": 0.333, "formation_energy_eV_per_atom": -0.131, "structure_is_by_analogy": true}, {"formula": "Ta3Ir", "space_group": "Pm-3n", "share_of_atoms": 0.222, "formation_energy_eV_per_atom": -0.542, "structure_is_by_analogy": true}], "energy_above_that_mixture_meV_per_atom": 28}, "notes_on_the_results": {"notes": ["In its magnetic order, a distortion strains the crystal by up to 0.6% and shifts atoms by up to 0.07 Å, which is averaged out in the structure that is given."]}, "run_times": {"relaxation_and_ground_state": ["Our DFT code, r²SCAN single point, 11 runs: from 9 s to 74 s (both of those: 12 atoms, 256 k-points, spin-polarised, light settings) on 4 vCPUs, summing to 4.8 min.", "Our DFT code, r²SCAN single point, 3 runs (12 atoms, 256 k-points, spin-polarised, light settings): 15 to 26 s each on 16 vCPUs (AMD EPYC), summing to 57 s.", "Our DFT code, r²SCAN single point, 2 runs (12 atoms, 500 k-points, spin-polarised): 4 to 5 s each on one H100 GPU.", "Our DFT code, r²SCAN relaxation, 2 runs (spin-polarised): 7 s (6 atoms, 448 k-points, 7 steps) and 61 s (12 atoms, 240 k-points, 8 steps) on 16 vCPUs.", "Our DFT code, r²SCAN relaxation, 3 runs (spin-polarised): from 74 s (6 atoms, 432 k-points, 5 steps) to 3.0 min (12 atoms, 240 k-points, 6 steps) on 4 vCPUs, summing to 6.3 min.", "Our DFT code, r²SCAN relaxation (12 atoms, 216 k-points, spin-polarised, 7 steps): 5 s on one H100 GPU.", "Our DFT code, r²SCAN single point (6 atoms, 8×8×8 k-mesh, spin-polarised, light settings): 41 s on 4 vCPUs (Intel Xeon Platinum 8488C).", "Our DFT code, r²SCAN single point with band energies (12 atoms, 500 k-points, bands at 356 k-points, spin-polarised): 3.3 min on 4 vCPUs (AMD EPYC).", "Our DFT code, r²SCAN single point with density of states (12 atoms, 108 k-points, 864-point k-mesh for the density of states, spin-polarised): 17 s on 16 vCPUs (AMD EPYC).", "Our DFT code, r²SCAN+SOC single point with density of states (12 atoms, 108 k-points, 864-point k-mesh for the density of states): 22 s on one H100 GPU.", "Together these used 98 vCPU-minutes and 35 s of an H100."]}}